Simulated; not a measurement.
{"formula": "CaAuBi", "space_group": "P6_3mc", "property": "optical response and colour of a metal", "method": {"name": "r²SCAN+rVV10", "program": "dft", "known_error": "In our tests on 21 metals, its reflectance near 633 nm missed the measured one by 4 percentage points in the median, but by 19 to 28 in copper, TiN and AuAl₂, and in an earlier test by 38 in VN."}, "notes": ["The spectrum is that of independent particles, without local fields or spin–orbit coupling. The free electrons' damping isn't calculated, but taken as 0.1 eV. The transitions between bands are smeared by 0.1 eV, and their lifetimes, which would smooth peaks and dips, are left out.", "A reflectance is a flat surface's at normal incidence, and the colour is that of its mirror reflection in daylight. They and ε are means over polarisations. The film is free-standing and has that mean ε, and the sunlight is AM1.5G. The sphere is far smaller than the wavelength, and a value for a range is a mean over photon energy.", "r²SCAN+rVV10 puts the filled d bands of Au too high, so any transitions from them begin too low, in a true metal by some tenths of an eV.", "The remaining notes are on the crystal's structure and ground state.", "A real form can lie above another if it is made at high pressure or temperature. DFT can also misrank two forms, as r²SCAN puts rutile above anatase, and hcp Co above bcc."], "caution": "Some of these results are doubtful; see the notes after them.", "structure": {"cell": {"a": 4.783, "c": 7.773}, "sites": [["Ca", "2a", 0, 0, 0], ["Au", "2b", "1/3", "2/3", 0.1755], ["Bi", "2b", "1/3", "2/3", 0.7786]], "relaxed_in": "r²SCAN+rVV10", "starting_structure": "a calculated one from the Materials Project"}, "values": {"unscreened_plasma_energy_of_free_electrons_eV": null, "polarisation_of_plasmon_and_onset": "none, as they are those of the mean ε", "lowest_plasmon_eV": null, "interband_onset_eV": null, "reflectance_percent": {"450 nm": 57, "550 nm": 51, "633 nm": 50, "650 nm": 50}, "permittivity_at_633_nm": {"ε1": 16, "ε2": 21}, "interband_ε2": {"0.5 eV": 11, "0.75 eV": 12, "1 eV": 12, "1.25 eV": 13, "1.5 eV": 14, "2 eV": 22, "3 eV": 20, "5 eV": 6.1}, "colour_CIELAB": {"L*": 77, "a*": 1, "b*": -5, "C*": 5}, "sunlight_absorbed_by_an_opaque_piece_percent": 51, "daylight_through_a_10_nm_film_percent": 18, "width_of_hyperbolic_range_eV": 0.0, "absorption_of_a_small_sphere_in_water_um2_per_um3": {"400 to 700 nm": 9.3, "700 to 1350 nm": 2.8}, "mean_interband_ε2_from_800_to_2500_nm": 12}, "ground_state": {"method": "r²SCAN+rVV10", "program": "dft", "energy_above_hull_meV_per_atom": 38, "magnetic_order": "none"}, "notes_on_the_results": {"notes": ["In this method it is a semimetal, whose few free carriers depend on how the Fermi level is smeared. Their plasma energy comes out about 1.4 eV (1.6 across c and 1.0 along c), which is too rough to count as a value, and the plasmon gets none either.", "Up to 8 eV, the mean ε₂ of the transitions between bands has a local peak of 25 at 2.7 eV. It is already over 1 at 0.3 eV, the lowest energy that is looked at, so no onset is given.", "At 633 nm, depending on the polarisation, it reflects 49% across c and 52% along c, a contrast of 3 points.", "The absorption of a small sphere of it in water has no strong, clear peak between 0.5 and 5 eV, but rises to 80 μm² per μm³ by 5 eV. The sphere's plasmon needs ε₁ near −3.5 and a small ε₂.", "From 5.45 eV to 6.03 eV, ε₁ is negative for one polarisation and positive for another, and that is the widest of several such stretches. But to count as hyperbolic it has to be larger in size than ε₂ in both, and no such range is 0.05 eV wide. Within that stretch it comes nearest at 5.60 eV, where ε is −1.3 + 5.6i across c and 0.46 + 5.2i along c.", "The remaining notes are on the crystal's structure and ground state.", "The crystal lies 38 meV per atom above another structure of this formula, a measured one (COD 1510599) in space group F-43m."]}, "run_times": {"this_property": ["r²SCAN+rVV10 single point with independent-particle optics (6 atoms, 486 k-points, 53 empty bands): 16 min on 4 vCPUs (AMD EPYC)."]}}